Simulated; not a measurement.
{"formula": "K3LuF6", "space_group": "C2/m", "property": "orbital make-up of the electronic states", "method": {"name": "r²SCAN, with Löwdin's projections of the states", "program": "our DFT code", "known_error": "In our tests on 61 crystals, our DFT code and VASP agreed within 0.05 eV on a centre and 1 point on a share nine times in ten, but another choice of orbitals often changes a share by 10 to 60% of itself, and typically moves a centre by 0.1 eV, or by 0.3 for an early metal's d and 0.7 for a metal's p."}, "notes": ["Our DFT code projects the states on free atoms' orbitals, made orthogonal by Löwdin's method, and our own script averages over energy, so counts and shares are approximate.", "A shell's centre is the mean energy of the middle 80% of its filled states, over all its element's atoms, and its marks are the means around their 10% and 90% points. Its count includes its share of the bonds, so a formally empty shell has one too.", "What a shell has below the lowest energy that is counted, as in the 2s bands of N, O and F, is left out, so its count can be short.", "Energies are from the valence-band top, and states are counted down to −12 eV, or −17 for K 3p. A shell may have gaps between its marks, so its centre is a mean and needn't be a level. Weight in a distant band can pull a mark far out, and the centre too.", "The shares of the highest filled and the lowest empty state are means over any states that are degenerate with them. Those within 0.3 eV can differ, since a flatter band nearby can outweigh that state.", "The d shell of Lu is wide enough to take in part of the neighbours' states, so its weight in the filled states can be too high.", "r²SCAN puts Lu's filled 4f levels too high, so their centre is too shallow, and their share of the highest filled states can be too high.", "These states are calculated without spin–orbit coupling, which would split Lu 4f.", "The remaining notes are on the crystal's structure and ground state.", "r²SCAN puts Lu's filled 4f levels above fluorine's 2p band, so a fluoride's gap can be too narrow in r²SCAN. In our tests two Lu fluorides' gaps lay 1.2 to 1.3 eV under those with Y in place of Lu, against 0.2 to 0.3 in HSE06.", "The gap of a halide in r²SCAN is typically 25 to 35% too narrow, by our tests."], "caution": "Some of these results are doubtful; see the notes after them.", "values": {"filled_shells": {"K 3p": {"electrons_per_atom": 6.0, "centre_eV": -10.49, "lower_mark_eV": -10.7, "upper_mark_eV": -10.0}, "Lu 5d": {"electrons_per_atom": 1.0, "centre_eV": -2.44, "lower_mark_eV": -2.8, "upper_mark_eV": -2.2}, "Lu 4f": {"electrons_per_atom": 14.0, "centre_eV": -0.26, "lower_mark_eV": -1.2, "upper_mark_eV": 0.0}, "F 2p": {"electrons_per_atom": 5.7, "centre_eV": -1.91, "lower_mark_eV": -2.6, "upper_mark_eV": -1.1}}, "shares_within_0.3_eV_of_the_valence_band_top_percent": {"Lu 4f": 85, "F 2p": 15}, "shares_within_0.3_eV_of_the_conduction_band_bottom_percent": {"F 2p": 1, "Lu 5d": 1, "the rest": 98}, "shares_of_the_highest_filled_state_percent": {"Lu 4f": 78, "F 2p": 22}, "shares_of_the_lowest_empty_state_percent": {"Lu 5d": 1, "the rest": 99}}, "structure": {"cell": {"a": 10.886, "b": 6.369, "c": 6.415, "beta": 124.08}, "sites": [["K", "2a", 0, 0, 0], ["K", "4i", 0.2458, 0, 0.7219], ["Lu", "2d", 0, 0.5, 0.5], ["F", "4i", 0.2826, 0, 0.1613], ["F", "8j", 0.07, 0.2668, 0.3498]], "relaxed_in": "r²SCAN", "starting_structure": "a calculated one from the Alexandria database"}, "ground_state": {"method": "r²SCAN", "program": "our DFT code", "energy_above_hull_meV_per_atom": 23, "magnetic_order": "none"}, "notes_on_the_results": {"notes": ["The highest energy at which K 3p holds most of the states is −9.97 eV, and the next band begins 7.00 eV above that.", "The rest of the states lies in shells that aren't named, such as most elements' outer s, or in no orbital, as between the atoms. At the conduction-band bottom it is so large that the named shells are a poor description. Most metals' empty p shells aren't projected on, so their neighbours' counts and shares take in part of that weight.", "The remaining notes are on the crystal's structure and ground state.", "The crystal's relaxation began in space group P-1 with 10 atoms in the primitive cell, and ended within 0.03 Å of the higher symmetry of space group C2/m.", "Another structure of this formula, one from the Materials Project in space group P2_1/c, lies 10 meV per atom below the crystal."]}, "run_times": {"this_property": ["Our DFT code, r²SCAN single point with density of states (10 atoms, 5×5×5 k-mesh, 11×11×11 k-mesh for the density of states): 21 s on 16 vCPUs (AMD EPYC)."]}}